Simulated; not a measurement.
{"formula": "CeBS3", "space_group": "Pna2_1", "property": "surface energy and band edges", "of": {"face": "(1 1 0)", "termination": "B, with 2 S at 0.69 Å beneath it as cut"}, "method": {"name": "r²SCAN on a slab", "program": "dft", "known_error": "We haven't tested such a face's values against measurement."}, "notes": ["The slab was started in the crystal's magnetic order, and no other was tried at the face.", "Its f electrons can settle in other orbitals than the crystal's, which isn't checked directly. In our tests that moved a metal's surface energy by about 0.1 J/m², and made an oxide's far too high.", "The surface stress is rough: in our test on one face of a metal, it went from 0.8 to 1.9 N/m with the mesh and the thickness.", "The moments are sizes, for each element's outermost atoms, however deep those lie. Each is within a sphere whose radius is about 0.4 of its atom's shortest bond, so a change in that bond at the face changes the value by that alone.", "The cut isn't flat, but goes round some atoms.", "The cut breaks 11.4 Ce–S (2.89 to 3.26 Å) and 2.3 B–S (1.82 Å) bonds per nm², for the two new faces together.", "The slab's atoms weren't shaken in DFT, so any distortion that orders the orbitals at the face may have been missed. In our tests with a U on six faces whose ions have a choice of orbitals, shaking lowered two surface energies, by 12 and 23%.", "The remaining notes are on the crystal's structure and ground state.", "r²SCAN leaves the 4f electron of trivalent Ce at the Fermi level, which can make an insulator a metal. A partly filled 4f shell has several states in r²SCAN, and a calculation can end in one that is up to 0.1 eV per atom above the lowest.", "r²SCAN can choose the wrong magnetic order, or give one to a crystal that really has none."], "caution": "Some of these results are doubtful; see the notes after them.", "structure": {"cell": {"a": 7.687, "b": 6.023, "c": 8.979}, "sites": [["Ce", "4a", 0.115, 0.0733, 0], ["B", "4a", 0.147, 0.5953, 0.1711], ["S", "4a", 0.0023, 0.5941, 0.0132], ["S", "4a", 0.2029, 0.8658, 0.7024], ["S", "4a", 0.1721, 0.835, 0.2931]], "relaxed_in": "r²SCAN", "starting_structure": "a measured one from the Crystallography Open Database", "slab": {"atoms": 60, "thickness_A": 14.2, "surface_cell": {"a": 8.98, "b": 9.77, "gamma": 90.0}}}, "values": {"surface_energy_J_per_m2": 0.54, "ionisation_energy_eV": null, "electron_affinity_eV": null, "highest_filled_level_of_the_slab_below_the_vacuum_eV": 5.3, "tensile_surface_stress_averaged_over_directions_N_per_m": 0.4, "outer_atoms_move_out_from_slab_middle_A": {"B": -0.06}, "moment_within_spheres_of_topmost_atoms_μB": {"Ce": 0.99}, "their_moment_within_spheres_in_the_crystal_μB": {"Ce": 0.99}}, "ground_state": {"method": "r²SCAN", "program": "dft", "energy_above_hull_meV_per_atom": 0, "magnetic_order": "ferromagnetic"}, "notes_on_the_results": {"notes": ["Relaxing moves S atoms by up to 1.7 Å, so the values are of a face that has rearranged, and may no longer end as it was cut.", "A thicker slab gave no result, so no band edges are given, and its other values are from one thin slab alone. A run needed more time or memory than it was given.", "The slab is bare and stoichiometric. A learned potential (PET-OMat) chose its cut and starting positions, from which r²SCAN relaxed it. A reconstruction may have been missed.", "The remaining notes are on the crystal's structure and ground state.", "Beside the open 4f shell of trivalent Ce, the gap in r²SCAN usually opens at the 4f levels, and one of this size was typically a third of HSE06's in our tests."]}, "run_times": {"this_property": ["The learned potential PET-OMat, first guess at the structure, which DFT may not use (20 atoms): 11 s on 4 vCPUs (AMD EPYC).", "The learned potential PET-OMat, screening and relaxations of candidate slabs, 3 runs (at most 96 atoms): from 92 s (1 face) to 4.5 min (13 faces) on 16 vCPUs, summing to 8.6 min.", "r²SCAN relaxation in a fixed cell, with its SCF unconverged, 8 runs (spin-polarised, cell with vacuum): from 6.6 min (40 atoms, 12 k-points) to 75 min (100 atoms, 9 k-points) on 16 vCPUs, summing to 3.1 h.", "r²SCAN relaxation in a fixed cell, with its SCF unconverged (60 atoms, 9 k-points, spin-polarised, cell with vacuum): 26 min on 32 vCPUs (Intel Xeon).", "r²SCAN relaxation in a fixed cell, 6 runs (spin-polarised, cell with vacuum): from 25 min (40 atoms, 12 k-points, 7 steps) to 4.0 h (100 atoms, 9 k-points, 8 steps) on 32 vCPUs, summing to 11 h.", "r²SCAN single point, 6 runs (spin-polarised): from 3.5 min (20 atoms, 96 k-points) to 34 min (40 atoms, 16 k-points, cell with vacuum) on 16 vCPUs (AMD EPYC), summing to 88 min.", "r²SCAN single point, 3 runs (60 atoms, spin-polarised, cell with vacuum): from 43 min (20 k-points) to 89 min (12 k-points) on 32 vCPUs (AMD EPYC), summing to 3.3 h.", "r²SCAN single point, with its SCF unconverged, 5 runs (spin-polarised, cell with vacuum): from 19 min (60 atoms, 12 k-points) to 3.9 h (100 atoms, 12 k-points) on 16 vCPUs, summing to 8.0 h.", "r²SCAN single point with band energies, with its SCF unconverged (60 atoms, 20 k-points, bands at 16 k-points, spin-polarised, cell with vacuum): 26 min on 16 vCPUs (Intel Xeon).", "r²SCAN single point with band energies (60 atoms, 20 k-points, bands at 16 k-points, spin-polarised, cell with vacuum): 96 min on 32 vCPUs (Intel Xeon).", "r²SCAN single point with band energies (20 atoms, 24 k-points, bands at 1 k-point, spin-polarised): 4.0 min on 4 vCPUs (AMD EPYC).", "r²SCAN single point with band energies (20 atoms, 54 k-points, bands at 1 k-point, spin-polarised): 2.2 min on 16 vCPUs (Intel Xeon).", "HSE06 single point with band energies (20 atoms, 24 k-points, bands at 3 k-points, spin-polarised): 19 min on 16 vCPUs (AMD EPYC).", "HSE06 single point, with its SCF unconverged, 2 runs (40 atoms, 6 k-points, spin-polarised, cell with vacuum): 5.8 to 7.7 min each on 16 vCPUs (AMD EPYC).", "r²SCAN single point, out of memory (100 atoms, 12 k-points, spin-polarised, cell with vacuum): 3 s on 32 vCPUs (Intel Xeon).", "Together these used 728 vCPU-hours.", "These runs were for 4 cuts of its faces together."]}}